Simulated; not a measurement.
{"formula": "BaCuF5", "space_group": "Immm", "property": "infrared spectrum", "method": {"name": "r²SCAN, from the harmonic vibrations at Γ and the Born charges", "program": "dft", "known_error": "In our tests of r²SCAN on 200 measured infrared and Raman lines of 41 crystals, half of the frequencies were within 1.6% and nine in ten within 7%, soft ones worst, but no intensity was compared with a measurement."}, "notes": ["Only a few kinds of bond are examined in naming a mode's motion, so it may also stretch others.", "The lines are at their harmonic, transverse frequencies. Stability away from Γ wasn't calculated. Intensities are areas, averaged over directions and for a mole of the formula as it's written. A relative one has the largest as 100, and is null where symmetry forbids the line. Brackets give the direction of the field that is absorbed. Only the main shares of the kinetic energy are given."], "caution": "The crystal's structure or ground state is in some doubt; see the notes after the results.", "values": {"infrared_active_lines": 11, "strongest_line_cm-1": 645, "its_intensity_km_per_mol": 256, "total_intensity_km_per_mol": 1155, "highest_polar_longitudinal_frequency_cm-1": 678, "lines": [{"frequency_cm-1": 71, "symmetry": "B3g", "relative_intensity": null, "raman_active": true, "kinetic_energy": "F 100%", "motion": "turns CuF₄ groups"}, {"frequency_cm-1": 81, "symmetry": "B1u (∥ c)", "relative_intensity": 34, "raman_active": false, "kinetic_energy": "Ba 53%, F 28%, Cu 19%"}, {"frequency_cm-1": 91, "symmetry": "B3u (∥ a)", "relative_intensity": 39, "raman_active": false, "kinetic_energy": "Ba 53%, F 32%"}, {"frequency_cm-1": 120, "symmetry": "B2u (∥ b)", "relative_intensity": 27, "raman_active": false, "kinetic_energy": "Ba 49%, F 30%, Cu 21%"}, {"frequency_cm-1": 167, "symmetry": "B1u (∥ c)", "relative_intensity": 7, "raman_active": false, "kinetic_energy": "F 96%"}, {"frequency_cm-1": 174, "symmetry": "Au", "relative_intensity": null, "raman_active": false, "kinetic_energy": "F 100%", "motion": "bends CuF₄ groups"}, {"frequency_cm-1": 190, "symmetry": "B3u (∥ a)", "relative_intensity": 79, "raman_active": false, "kinetic_energy": "F 55%, Cu 45%"}, {"frequency_cm-1": 208, "symmetry": "B2g", "relative_intensity": null, "raman_active": true, "kinetic_energy": "F 100%", "motion": "turns CuF₄ groups"}, {"frequency_cm-1": 212, "symmetry": "B1g", "relative_intensity": null, "raman_active": true, "kinetic_energy": "F 100%", "motion": "turns CuF₄ groups"}, {"frequency_cm-1": 216, "symmetry": "B2u (∥ b)", "relative_intensity": 62, "raman_active": false, "kinetic_energy": "F 95%"}, {"frequency_cm-1": 289, "symmetry": "B3u (∥ a)", "relative_intensity": 6, "raman_active": false, "kinetic_energy": "F 82%, Cu 18%", "motion": "bends CuF₄ groups"}, {"frequency_cm-1": 309, "symmetry": "B1u (∥ c)", "relative_intensity": 9, "raman_active": false, "kinetic_energy": "F 83%, Cu 17%", "motion": "bends CuF₄ groups"}, {"frequency_cm-1": 326, "symmetry": "B2u (∥ b)", "relative_intensity": 9, "raman_active": false, "kinetic_energy": "F 83%, Cu 17%", "motion": "bends CuF₄ groups"}, {"frequency_cm-1": 328, "symmetry": "Ag", "relative_intensity": null, "raman_active": true, "kinetic_energy": "F 100%", "motion": "bends CuF₄ groups"}, {"frequency_cm-1": 467, "symmetry": "B3g", "relative_intensity": null, "raman_active": true, "kinetic_energy": "F 100%", "motion": "stretches Cu–F antisymmetrically"}, {"frequency_cm-1": 562, "symmetry": "Ag", "relative_intensity": null, "raman_active": true, "kinetic_energy": "F 100%", "motion": "stretches Cu–F symmetrically"}, {"frequency_cm-1": 645, "symmetry": "B2u (∥ b)", "relative_intensity": 100, "raman_active": false, "kinetic_energy": "F 59%, Cu 41%", "motion": "stretches Cu–F antisymmetrically"}, {"frequency_cm-1": 653, "symmetry": "B1u (∥ c)", "relative_intensity": 79, "raman_active": false, "kinetic_energy": "F 61%, Cu 39%", "motion": "stretches Cu–F antisymmetrically"}]}, "structure": {"cell": {"a": 4.66, "b": 5.325, "c": 7.737}, "sites": [["Ba", "2a", 0, 0, 0], ["Cu", "2c", 0.5, 0.5, 0], ["F", "2d", 0.5, 0, 0.5], ["F", "8l", 0, 0.2389, 0.3419]], "relaxed_in": "r²SCAN", "starting_structure": "a calculated one from the Alexandria database"}, "ground_state": {"method": "r²SCAN", "program": "dft", "energy_above_hull_meV_per_atom": 73, "magnetic_order": "none"}, "notes_on_the_results": {"notes": ["By symmetry, the optical modes are 2Ag + B1g + B2g + 2B3g, seen in Raman spectra alone; 4B1u + 4B2u + 3B3u, seen in infrared spectra alone; and Au, seen in neither.", "The Born charges, as means over directions and each element's atoms, are 2.72 for Ba, 2.05 for Cu and −0.95 for F. A line's dipole needn't follow from the mean Born charges, since their principal values run from −1.69 to −0.58 for F.", "The remaining notes are on the crystal's structure and ground state.", "Another structure of this formula, one built by analogy with a form of CuMgF₅, in space group P-1, lies 49 meV per atom below the crystal.", "In r²SCAN, a gap as narrow as this crystal's is often half the real one, or less."]}, "run_times": {"this_property": ["r²SCAN DFPT Γ-point phonons, permittivity and Born charges with their ground state (7 atoms, 384 k-points, further k-points of its own for the field's response): 40 s on 16 vCPUs (AMD EPYC)."]}}